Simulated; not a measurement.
{"formula": "YPtSb", "space_group": "F-43m", "property": "relaxed structure and ground state", "method": {"name": "RPBE", "program": "dft", "in_general": "The crystal is relaxed with density functional theory in a plane-wave PAW code, using RPBE, a GGA functional, with spin. DFT starts from a learned potential's guess (PET-MAD or PET-OMat) where that lies near the starting structure, and from the starting structure too where the guess goes far. A few collinear magnetic orders are tried wherever a moment survives, and the relaxation keeps the starting symmetry unless such an order lowers it. All this is at 0 K, for perfectly ordered crystals, without zero-point energy, spin–orbit coupling, a Hubbard U or long-range dispersion forces."}, "values": {"volume_Å3_per_atom": 24.72, "density_g_per_cm3": 9.08, "formation_energy_eV_per_atom": -1.203, "band_gap_eV": 0.0, "magnetic_order": "none"}, "structure": {"cell": {"a": 6.669}, "sites": [["Y", "4a", 0, 0, 0], ["Pt", "4c", 0.25, 0.25, 0.25], ["Sb", "4b", 0.5, 0.5, 0.5]], "relaxed_in": "RPBE", "starting_structure": "a measured one from the Crystallography Open Database", "before_relaxation": {"space_group": "F-43m", "cell": {"a": 6.516}, "sites": [["Y", "4a", 0, 0, 0], ["Pt", "4c", 0.25, 0.25, 0.25], ["Sb", "4b", 0.5, 0.5, 0.5]]}}, "measured": ["Measured at an unlisted temperature: a = 6.516 Å (Proc. Rare Earth Res. Conf., 11th 2, 642, 1974; COD 1537831). The relaxed volume is 7.2% larger."], "notes_on_the_results": {"notes": ["Relaxed YPtSb: space group F-43m, 3 atoms in the primitive cell, 24.72 Å³ per atom, 9.08 g/cm³", "Neighbours: Y has 4 Pt at 2.89 Å and 6 Sb at 3.33 Å. Pt has 4 Sb at 2.89 Å and 4 Y at 2.89 Å. Sb has 4 Pt at 2.89 Å and 6 Y at 3.33 Å.", "Formation energy: −1.203 eV per atom, from hcp Y (space group P6_3/mmc), fcc Pt (space group Fm-3m) and rhombohedral Sb (space group R-3m).", "Magnetism: no moments. No lower state came from starting with parallel spins.", "Band gap (RPBE): none, or under 0.05 eV, as the valence and conduction bands touch or nearly do. They are at most 0.01 eV apart, and the search goes no further. The density of states at the Fermi level, averaged over about 0.1 eV, is under 0.02 per eV per atom."]}, "run_times": {"this_calculation": ["RPBE single point, 4 runs (3 atoms): from 4 s (5×5×5 k-mesh, spin-polarised) to 7 s (432 k-points, spin-polarised, light settings) on 4 vCPUs (Intel Xeon), summing to 19 s.", "RPBE relaxation, 3 runs (3 atoms): from 5 s (8×8×8 k-mesh, 2 steps) to 16 s (14×14×14 k-mesh, 2 steps) on 4 vCPUs (Intel Xeon), summing to 28 s.", "RPBE single point with band energies, 3 runs (3 atoms, 9×9×9 k-mesh): from 6 s (bands at 2 k-points) to 14 s (bands at 332 k-points) on 4 vCPUs (Intel Xeon), summing to 30 s.", "Together these used 5.1 vCPU-minutes."]}}